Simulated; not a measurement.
{"formula": "Ni2NbGa", "space_group": "P6_3/mmc", "property": "electric field gradients and quadrupole couplings", "method": {"name": "r²SCAN", "program": "our DFT code", "known_error": "In our tests on 74 crystals, none a known magnet or with a U, 83 quadrupole couplings lay typically 10% from the measured ones, but small ones can be far off, and in four salts with nearly degenerate d orbitals Fe's Mössbauer splittings were mostly 1.6 to 3 times too large."}, "notes": ["The gradients are for atoms at rest. Vzz is the tensor's principal value of largest size. A coupling is the size of eQVzz/h, for the isotope's tabulated quadrupole moment Q (Stone, IAEA, INDC(NDS)-0833, 2021).", "The gradient at Ni is less sure than the known error says. In our repeats of gradients over 0.3 × 10²¹ V/m² that passed our other checks, our DFT code's and VASP's sizes differed by over a quarter at 17 of 48 sites of Ni and 12 of 44 of Ir, against 4% of all others.", "The gradients are those of the magnetic state, whose order, uneven filling of the orbitals or slight distortion can give a site a gradient or an asymmetry that the structure's symmetry forbids. Where it makes a site's atoms differ, the largest is given. An NQR line leaves out the hyperfine field of that order, which would split it."], "caution": "Some of these results are doubtful; see the notes after them.", "values": {"sites": {"Ni": {"Vzz_1e21_V_per_m2": 0.16, "asymmetry": 0.0, "isotope": "61Ni", "quadrupole_coupling_size_MHz": 0.642, "highest_NQR_line_MHz": 0.321}, "Nb": {"Vzz_1e21_V_per_m2": -8.35, "asymmetry": 0.0, "isotope": "93Nb", "quadrupole_coupling_size_MHz": 64.6, "highest_NQR_line_MHz": 10.8}, "Ga": {"Vzz_1e21_V_per_m2": 11.4, "asymmetry": 0.0, "Vzz_axis": "along c", "isotope": "69Ga", "quadrupole_coupling_size_MHz": 47.0, "highest_NQR_line_MHz": 23.5}}}, "structure": {"cell": {"a": 4.011, "c": 7.677}, "sites": [["Ni", "4f", "1/3", "2/3", 0.587], ["Nb", "2c", "1/3", "2/3", 0.25], ["Ga", "2a", 0, 0, 0]], "relaxed_in": "r²SCAN", "starting_structure": "a calculated one from the Alexandria database"}, "ground_state": {"method": "r²SCAN", "program": "our DFT code", "energy_above_hull_meV_per_atom": 0, "magnetic_order": "ferromagnetic", "kind_of_order_is_decided_in_this_method": false}, "notes_on_the_results": {"notes": ["By Löwdin's projections, Ga's p orbital along the axis of Vzz holds 0.79 electrons, and the two across it 0.98 each on average. These counts move charge from anions to cations, so they compare only between sites with like neighbours, and to about 0.03 electron. In our tests an imbalance of under 0.2 electron followed the gradient poorly.", "At Ni and Nb, a coarser mesh of k-points may change the gradient by up to a quarter, or by 0.04 × 10²¹ V/m² where it is small.", "The remaining notes are on the crystal's structure and ground state.", "The magnetic order is undecided, since the lowest states are too close to rank with confidence. DFT often gives a metal weak moments that the real one lacks, so this one's may not be real."]}, "run_times": {"this_property": ["Our DFT code, r²SCAN single point with electric field gradients, 2 runs (8 atoms, spin-polarised): 39 s (2,304 k-points) and 64 s (4,400 k-points) on 16 vCPUs (AMD EPYC).", "Our DFT code, r²SCAN single point (8 atoms, 1,008 k-points, spin-polarised): 1.8 min on 4 vCPUs (Intel Xeon).", "Together these used 35 vCPU-minutes."]}}